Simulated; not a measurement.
{"formula": "Bi12NiO20", "space_group": "C2", "property": "Bader charges", "method": {"name": "r²SCAN+U (U = 2.4 eV on Ni), with Bader's analysis of the density", "program": "our DFT code", "known_error": "In our tests on over 100 crystals, our DFT code's and VASP's mean charges of an element differed by 0.01 e in the median, and by about 0.3 e at most, in perchlorates, where our DFT code's match a calculation with all the electrons."}, "notes": ["Sites are numbered by element in the order of the structure's list, and are given only where an element's atoms differ by 0.05 e or more.", "A Bader charge is not an oxidation state: in a salt it's usually smaller, and in an alloy it also counts how the atoms share the space.", "Our own script averages the atoms' charges, and gives any maximum of the density on a bond between two like atoms of a non-metal or metalloid to those atoms.", "The values leave out spin–orbit coupling.", "The remaining notes are on the crystal's structure and ground state.", "The ground state's band edges weren't searched for again with spin–orbit coupling, so its gap with that may be too wide. The ground state's two gaps alone don't show whether spin–orbit coupling has inverted the bands.", "In our tests on oxides, the gap in r²SCAN with a U missed measured ones by 0.5 eV on average, and was about as often too wide as too narrow.", "r²SCAN+U can choose the wrong magnetic order, or give one to a crystal that really has none."], "structure": {"cell": {"a": 14.282, "b": 10.22, "c": 10.158, "beta": 134.62}, "sites": [["Bi", "4c", 0.0104, 0, 0.8365], ["Bi", "4c", 0.0189, 0.3633, 0.1971], ["Bi", "4c", 0.1706, 0.6741, 0.4876], ["Bi", "4c", 0.1824, 0.0138, 0.6674], ["Bi", "4c", 0.1819, 0.7061, 0.865], ["Bi", "4c", 0.1832, 0.368, 0.6988], ["Ni", "2a", 0, 0.6914, 0], ["O", "4c", 0.0114, 0.4369, 0.6442], ["O", "4c", 0.0141, 0.9421, 0.3821], ["O", "4c", 0.0966, 0.7984, 0.208], ["O", "4c", 0.1148, 0.5979, 0.0163], ["O", "4c", 0.1274, 0.1827, 0.8802], ["O", "4c", 0.1387, 0.2063, 0.3913], ["O", "4c", 0.1944, 0.8885, 0.9982], ["O", "4c", 0.1949, 0.4978, 0.3896], ["O", "4c", 0.2494, 0.3245, 0.2374], ["O", "4c", 0.2486, 0.5584, 0.7356]], "relaxed_in": "r²SCAN+U (U = 2.4 eV on Ni)", "starting_structure": "a calculated one from the Alexandria database"}, "values": {"mean_charges_e": {"Bi": 1.89, "Ni": 1.48, "O": -1.21}, "charges_of_unlike_sites_e": {"O1": -1.23, "O2": -1.21, "O3": -1.19, "O4": -1.08, "O5": -1.23, "O6": -1.22, "O7": -1.24, "O8": -1.24, "O9": -1.22, "O10": -1.23}, "mean_basin_volumes_Å3": {"Bi": 19.7, "Ni": 9.2, "O": 14.1}}, "ground_state": {"method": "r²SCAN+U", "program": "our DFT code", "energy_above_hull_meV_per_atom": 45, "magnetic_order": "ferromagnetic"}, "notes_on_the_results": {"notes": ["The remaining notes are on the crystal's structure and ground state.", "The crystal's relaxation began in space group I23 with 33 atoms in the primitive cell, and didn't keep that symmetry."]}, "run_times": {"this_property": ["Our DFT code, r²SCAN+U single point with Bader charges (66 atoms, 96 k-points, spin-polarised): 8.4 min on 32 vCPUs (AMD EPYC)."]}}